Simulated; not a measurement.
{"formula": "C18H12N4O4", "space_group": "P-1", "property": "electric field gradients and quadrupole couplings", "method": {"name": "r²SCAN+rVV10", "program": "dft", "known_error": "In our tests on 74 crystals, 83 quadrupole couplings of various elements lay typically 10% from the measured ones, and within 25% four times in five, though small ones can be far off."}, "notes": ["The gradients are for atoms at rest. Vzz is the tensor's principal value of largest size. A coupling is the size of eQVzz/h, for the isotope's tabulated quadrupole moment Q (Stone, IAEA, INDC(NDS)-0833, 2021). A site's number counts its element's sites in the structure's order.", "Our tests had no ²H, and no ¹⁴N in a molecule. Where water or a CH₃, NH₃ or NH₄ group turns, a measured coupling is an average, and can be far smaller.", "The remaining notes are on the crystal's structure and ground state.", "In a crystal of molecules, the gap in r²SCAN+rVV10 was typically 35 to 45% narrower than by G₀W₀ in our tests."], "caution": "Some of these results are doubtful; see the notes after them.", "structure": {"cell": {"a": 7.238, "b": 8.963, "c": 12.708, "alpha": 100.6, "beta": 93.98, "gamma": 116.46}, "sites": [["C", "2i", 0.1333, -0.0013, 0.2241], ["C", "2i", 0.1415, 0.9046, 0.298], ["C", "2i", 0.2005, 0.1738, 0.2619], ["C", "2i", 0.2103, 0.9779, 0.4091], ["C", "2i", 0.2156, 0.4382, 0.1998], ["C", "2i", 0.2136, 0.8719, 0.4867], ["C", "2i", 0.2263, 0.2666, 0.0794], ["C", "2i", 0.2476, 0.5383, 0.6415], ["C", "2i", 0.2614, 0.5369, 0.0188], ["C", "2i", 0.2626, 0.4764, 0.91], ["C", "2i", 0.2706, 0.2527, 0.3721], ["C", "2i", 0.2732, 0.1543, 0.4447], ["C", "2i", 0.2743, 0.6981, 0.0555], ["C", "2i", 0.2735, 0.5782, 0.8375], ["C", "2i", 0.2839, 0.7963, 0.9814], ["C", "2i", 0.2837, 0.7404, 0.8714], ["C", "2i", 0.2968, 0.8495, 0.7935], ["C", "2i", 0.3508, 0.2053, 0.6413], ["H", "2i", 0.0971, 0.8581, 0.5399], ["H", "2i", 0.0733, 0.9379, 0.1386], ["H", "2i", 0.0903, 0.7684, 0.2694], ["H", "2i", 0.1664, 0.7826, 0.7248], ["H", "2i", 0.1803, 0.7438, 0.4432], ["H", "2i", 0.2564, 0.3527, 0.8809], ["H", "2i", 0.2792, 0.7461, 0.1407], ["H", "2i", 0.294, 0.9665, 0.8337], ["H", "2i", 0.2939, 0.9219, 0.0094], ["H", "2i", 0.3209, 0.3883, 0.4024], ["H", "2i", 0.3656, 0.9287, 0.54], ["H", "2i", 0.4411, 0.8868, 0.759], ["O", "2i", 0.2021, 0.5373, 0.2717], ["O", "2i", 0.2278, 0.1625, 0.0066], ["O", "2i", 0.2249, 0.5466, 0.5512], ["O", "2i", 0.3703, 0.1941, 0.7313], ["N", "2i", 0.1973, 0.2718, 0.1888], ["N", "2i", 0.2483, 0.4343, 0.0911], ["N", "2i", 0.2757, 0.5124, 0.7298], ["N", "2i", 0.3405, 0.2383, 0.5541]], "relaxed_in": "r²SCAN+rVV10", "starting_structure": "a measured one from the Crystallography Open Database"}, "values": {"sites": {"C1": {"Vzz_1e21_V_per_m2": 2.21, "asymmetry": 0.33}, "C2": {"Vzz_1e21_V_per_m2": 2.96, "asymmetry": 0.07}, "C3": {"Vzz_1e21_V_per_m2": -3.08, "asymmetry": 0.34}, "C4": {"Vzz_1e21_V_per_m2": 2.26, "asymmetry": 0.36}, "C5": {"Vzz_1e21_V_per_m2": 2.27, "asymmetry": 0.84}, "C6": {"Vzz_1e21_V_per_m2": 0.85, "asymmetry": 0.74}, "C7": {"Vzz_1e21_V_per_m2": 2.29, "asymmetry": 0.83}, "C8": {"Vzz_1e21_V_per_m2": -3.43, "asymmetry": 0.48}, "C9": {"Vzz_1e21_V_per_m2": -3.12, "asymmetry": 0.31}, "C10": {"Vzz_1e21_V_per_m2": 1.85, "asymmetry": 0.22}, "C11": {"Vzz_1e21_V_per_m2": 1.96, "asymmetry": 0.19}, "C12": {"Vzz_1e21_V_per_m2": -3.14, "asymmetry": 0.42}, "C13": {"Vzz_1e21_V_per_m2": 2.19, "asymmetry": 0.36}, "C14": {"Vzz_1e21_V_per_m2": -3.16, "asymmetry": 0.47}, "C15": {"Vzz_1e21_V_per_m2": 2.95, "asymmetry": 0.08}, "C16": {"Vzz_1e21_V_per_m2": 2.16, "asymmetry": 0.38}, "C17": {"Vzz_1e21_V_per_m2": 0.8, "asymmetry": 0.82}, "C18": {"Vzz_1e21_V_per_m2": -3.39, "asymmetry": 0.47}, "H1": {"Vzz_1e21_V_per_m2": 2.74, "asymmetry": 0.03, "isotope": "2H", "quadrupole_coupling_size_MHz": 0.19, "highest_NQR_line_MHz": 0.143}, "H2": {"Vzz_1e21_V_per_m2": 2.87, "asymmetry": 0.08, "isotope": "2H", "quadrupole_coupling_size_MHz": 0.198, "highest_NQR_line_MHz": 0.153}, "H3": {"Vzz_1e21_V_per_m2": 2.82, "asymmetry": 0.07, "isotope": "2H", "quadrupole_coupling_size_MHz": 0.195, "highest_NQR_line_MHz": 0.15}, "H4": {"Vzz_1e21_V_per_m2": 2.75, "asymmetry": 0.02, "isotope": "2H", "quadrupole_coupling_size_MHz": 0.19, "highest_NQR_line_MHz": 0.143}, "H5": {"Vzz_1e21_V_per_m2": 2.79, "asymmetry": 0.03, "isotope": "2H", "quadrupole_coupling_size_MHz": 0.193, "highest_NQR_line_MHz": 0.146}, "H6": {"Vzz_1e21_V_per_m2": 2.81, "asymmetry": 0.08, "isotope": "2H", "quadrupole_coupling_size_MHz": 0.194, "highest_NQR_line_MHz": 0.15}, "H7": {"Vzz_1e21_V_per_m2": 2.89, "asymmetry": 0.08, "isotope": "2H", "quadrupole_coupling_size_MHz": 0.2, "highest_NQR_line_MHz": 0.154}, "H8": {"Vzz_1e21_V_per_m2": 2.78, "asymmetry": 0.03, "isotope": "2H", "quadrupole_coupling_size_MHz": 0.192, "highest_NQR_line_MHz": 0.146}, "H9": {"Vzz_1e21_V_per_m2": 2.78, "asymmetry": 0.07, "isotope": "2H", "quadrupole_coupling_size_MHz": 0.192, "highest_NQR_line_MHz": 0.147}, "H10": {"Vzz_1e21_V_per_m2": 2.82, "asymmetry": 0.09, "isotope": "2H", "quadrupole_coupling_size_MHz": 0.195, "highest_NQR_line_MHz": 0.15}, "H11": {"Vzz_1e21_V_per_m2": 2.76, "asymmetry": 0.02, "isotope": "2H", "quadrupole_coupling_size_MHz": 0.191, "highest_NQR_line_MHz": 0.144}, "H12": {"Vzz_1e21_V_per_m2": 2.73, "asymmetry": 0.02, "isotope": "2H", "quadrupole_coupling_size_MHz": 0.189, "highest_NQR_line_MHz": 0.143}, "O1": {"Vzz_1e21_V_per_m2": -13.6, "asymmetry": 0.09, "isotope": "17O", "quadrupole_coupling_size_MHz": 8.44, "highest_NQR_line_MHz": 2.53}, "O2": {"Vzz_1e21_V_per_m2": -13.6, "asymmetry": 0.06, "isotope": "17O", "quadrupole_coupling_size_MHz": 8.42, "highest_NQR_line_MHz": 2.52}, "O3": {"Vzz_1e21_V_per_m2": 6.77, "asymmetry": 0.49, "isotope": "17O", "quadrupole_coupling_size_MHz": 4.19, "highest_NQR_line_MHz": 1.21}, "O4": {"Vzz_1e21_V_per_m2": 7.02, "asymmetry": 0.45, "isotope": "17O", "quadrupole_coupling_size_MHz": 4.34, "highest_NQR_line_MHz": 1.26}, "N1": {"Vzz_1e21_V_per_m2": -8.71, "asymmetry": 0.04, "Vzz_axis": "at 86° to its shortest bond (to C)", "isotope": "14N", "quadrupole_coupling_size_MHz": 4.3, "highest_NQR_line_MHz": 3.27}, "N2": {"Vzz_1e21_V_per_m2": -8.56, "asymmetry": 0.02, "Vzz_axis": "at 87° to its shortest bond (to C)", "isotope": "14N", "quadrupole_coupling_size_MHz": 4.23, "highest_NQR_line_MHz": 3.2}, "N3": {"Vzz_1e21_V_per_m2": 6.15, "asymmetry": 0.19, "Vzz_axis": "at 19° to its shortest bond (to C)", "isotope": "14N", "quadrupole_coupling_size_MHz": 3.04, "highest_NQR_line_MHz": 2.42}, "N4": {"Vzz_1e21_V_per_m2": 6.1, "asymmetry": 0.15, "Vzz_axis": "at 18° to its shortest bond (to C)", "isotope": "14N", "quadrupole_coupling_size_MHz": 3.01, "highest_NQR_line_MHz": 2.37}}}, "ground_state": {"method": "r²SCAN+rVV10", "program": "dft", "energy_above_hull_meV_per_atom": 252, "magnetic_order": "none"}, "notes_on_the_results": {"notes": ["By Löwdin's projections, N1's p orbital along the axis of Vzz holds 1.59 electrons, and the two across it 1.19 each on average; N2's p orbital along the axis of Vzz holds 1.58 electrons, and the two across it 1.19 each on average; N3's p orbital along the axis of Vzz holds 1.16 electrons, and the two across it 1.44 each on average. These counts move charge from anions to cations, so they compare only between sites with like neighbours, and to about 0.03 electron. In our tests such counts followed large changes of a gradient, but not always those of about 10%.", "Where the asymmetry is near 1, Vzz's sign and axis say little.", "The remaining notes are on the crystal's structure and ground state.", "Its volume ends 7% smaller than in the measured structure from which it began. The calculation leaves out thermal and zero-point expansion."]}, "run_times": {"this_property": ["r²SCAN+rVV10 single point with electric field gradients (76 atoms, 75 k-points): 39 s on 16 vCPUs (Intel Xeon).", "r²SCAN+rVV10 single point (76 atoms, 75 k-points): 56 s on 16 vCPUs (Intel Xeon).", "Together these used 25 vCPU-minutes."]}}